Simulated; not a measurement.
{"formula": "Ce3Ir2Cu2Si4", "space_group": "Immm", "property": "magnetic ground state among collinear orders", "method": {"name": "r²SCAN", "program": "dft", "known_error": "On compounds of Ce, Yb and the actinides in our tests, it told rightly whether a magnet has a net moment or is an antiferromagnet in 29 of 41, and gave moments to 30 of 43 that have no magnetic order. Its competing phases and elements may have used any of our builds. Put on one zero, their energies agreed within 0.13 meV per atom in nine of ten, but about one magnetic run in fifty ended in another state."}, "notes": ["The moments are spins alone, and a site's is that within a sphere whose radius is about 0.4 of its atom's shortest bond.", "A label such as Ce1 counts that element's sites, in the structure's order.", "The values with spin–orbit coupling rest on a further run, with no atom moved and the spins started along c. All the others leave it out. A small change in Ce's spin doesn't show that the coupling matters little.", "r²SCAN leaves the 4f electron of trivalent Ce at the Fermi level, which can make an insulator a metal. A partly filled 4f shell has several states in r²SCAN, and a calculation can end in one that is up to 0.1 eV per atom above the lowest.", "r²SCAN can give a metal moments that are too large, or that the real one lacks, and can choose the wrong order.", "The moment on Ce is the spin alone, without the orbital moment, which opposes the spin and is usually larger."], "caution": "Some of these results are doubtful; see the notes after them.", "values": {"magnetic_order": "antiferromagnetic", "kind_of_order_is_decided_in_this_method": true, "net_moment_μB_per_formula_unit": 0.0, "site_moments_μB": {"Ce1": [0.84, -0.84], "Ce2": [0.79, -0.79]}, "with_spin_orbit": {"sizes_of_spin_moments_μB": {"Ce": 0.77}}, "without_it_on_the_same_k_points": {"sizes_of_spin_moments_μB": {"Ce": 0.8}}, "list_of_orders": [{"order": "the ground state's order (spins opposed in none of the Ce1–Ce1 pairs at 4.09 Å, none of the Ce1–Ce2 pairs at 4.10 Å, all of the Ce1–Ce1 pairs at 4.13 Å, half of the Ce2–Ce2 pairs at 5.78 Å, all at 5.81 Å and none at 7.10 Å)", "energy_meV_per_magnetic_atom": -18.2}, {"order": "spins opposed in all of the Ce1–Ce1 pairs at 4.09 Å, half of the Ce1–Ce2 pairs at 4.10 Å, all of the Ce1–Ce1 pairs at 4.13 Å, half of the Ce2–Ce2 pairs at 5.78 Å, none at 5.81 Å and all at 7.10 Å", "energy_meV_per_magnetic_atom": -11.2}, {"order": "spins opposed in all of the Ce1–Ce1 pairs at 4.09 Å, half of the Ce1–Ce2 pairs at 4.10 Å, none of the Ce1–Ce1 pairs at 4.13 Å, half of the Ce2–Ce2 pairs at 5.78 Å, all at 5.81 Å and all at 7.10 Å", "energy_meV_per_magnetic_atom": -9.3}, {"order": "parallel spins", "energy_meV_per_magnetic_atom": 0}]}, "structure": {"cell": {"a": 4.099, "b": 4.129, "c": 24.178}, "sites": [["Ce", "2a", 0, 0, 0], ["Ce", "4j", 0.5, 0, 0.1469], ["Ir", "4i", 0, 0, 0.2493], ["Cu", "4j", 0.5, 0, 0.4026], ["Si", "4i", 0, 0, 0.4503], ["Si", "4j", 0.5, 0, 0.3033]], "relaxed_in": "r²SCAN", "starting_structure": "a calculated one from the Open Quantum Materials Database"}, "ground_state": {"method": "r²SCAN", "program": "dft", "energy_above_hull_meV_per_atom": 0}, "notes_on_the_results": {"notes": ["By their coarse meshes of k-points, the list's energies can be several meV off.", "Spins are parallel out to 4.10 Å, and opposed in all of the Ce1–Ce1 pairs at 4.13 Å and in all of the Ce2–Ce2 pairs at 4.13 Å.", "This is the lowest state found from 12 collinear starts. The list's distances and energies, per Ce, are from rougher runs with fewer k-points, on the structure to which parallel spins first relaxed. With the two compared states relaxed and with the full k-points, this state lies 7.6 meV per Ce below parallel spins. The list leaves out further states, from −7.6 up.", "Parallel spins gain 10.8 meV per Ce by a distortion that changes the crystal's symmetry, to which an opposed order led, and the comparison allows for that. Much of that gain may come from another filling of the f orbitals, and not from the atoms' moves."]}}